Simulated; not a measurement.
{"defect": "Ti in place of In", "passivant": "H", "place": "3.1 Å into the amorphous In₃GaZn₂O₈ from interface 1, amorphous In₃GaZn₂O₈ under amorphous HfO₂", "stack": "amorphous HfO₂ on amorphous In₃GaZn₂O₈", "series": ["H beside an impurity on one In site of amorphous In₃GaZn₂O₈ (at In5) in a stack of amorphous HfO₂ on amorphous In₃GaZn₂O₈, by the impurity"], "model": "The clean cell has 260 atoms and is 11.0 × 11.0 Å in the plane. It repeats 14 Å of amorphous In₃GaZn₂O₈ and 12 Å of amorphous HfO₂, with no vacuum. The periodic stack has 14 Å of amorphous In₃GaZn₂O₈ and 12 Å of amorphous HfO₂, with two abrupt interfaces and no hydrogen. Both glasses were melted and quenched together, with walls to keep their cations from mixing, on the learned potential NEP89, and then annealed on the learned potential PET-MAD, while a restraint kept the layers from polarising along the normal. This one was chosen from 8 that r²SCAN relaxed, by their energies, gaps, built-in fields and odd coordinations. It was quenched as InGaZnO₄, and In then replaced half of the Ga, evenly in depth and on the sites with more neighbours. r²SCAN aged it by keeping whichever of 812 local disturbances lowered it, and relaxed its atoms and its period at a fixed area. The glass rearranged on that replacement, with atoms moving by up to 2.3 Å, so a site may have other neighbours than in the InGaZnO₄ stack. The disorder of so small a cell leaves a built-in field of about 0.4 V/nm in the amorphous In₃GaZn₂O₈, in r²SCAN. It is one model of many possible local structures.", "method": "Plane-wave PAW DFT in our DFT code, with waves that fade out about a cutoff of 510 eV and end at 561, the one k-point (¼, ¼, ¼) and 0.01 eV of Gaussian smearing. The meta-GGA r²SCAN and the screened hybrid HSE06 each relaxed all the atoms, at a fixed lattice. The learned potential PET-MAD, which knows no charge, relaxed 46 starts of the bare defect and 130 with the passivant, and proposed their forms. Rough neutral single points, and then the relaxed states' orbitals, suggested which charges could be stable with the Fermi level between about -0.3 and 2.5 eV on HSE06's scale below. No charge past ±4 was tried, nor past ±2 in a cell that differs from the clean one only by an O atom or an added H. r²SCAN relaxed the likeliest forms, and any that were built by rule, with the charge +1, 0, −1, −3 or −4 when bare and +2, +1 or 0 with the passivant. In each charge that the bare defect or the passivated one held, it also relaxed any new form among the lowest two that another learned potential found from those forms and 32 or more distortions. For the bare and the passivated defect that search had two rounds, whose starts and forms are counted together, repeats included. The second had more and other distortions, and handed up to twice as many forms to r²SCAN. HSE06 relaxed the lowest of them, and further starts. Each charge's lowest state was then solved again with a free spin and a search for lower electronic states. A charge counts only if it stays at the defect, and its periodic images are removed by this study's own solution of Komsa and Pasquarello's model for layered dielectrics. The single points are only of the charges that HSE06 holds. So small a cell can't show a shallow level. A layer's band edges are calculated apart, in the same functional on a k-mesh, and lined up by the potential at its inner atoms. They are the bulk material's, and lack a thin layer's confinement, though a monolayer's are those of the lone sheet. A crystal's have r²SCAN's shift from spin–orbit coupling, which nothing else has, and a glass's lie in the tails of its bands. No energy has vibrations or temperature.", "known_errors": "Against 10 measured activation energies of H₂'s reaction with dangling bonds and of the H's loss, with zero-point terms, HSE06 was 0.35 eV off on average (16% of their size). That missed our marks, but beat predicting no change between like cases. The others' mean misses were: HISS 0.36 eV (17%), r²SCAN 0.39 eV (18%). At the Si and Ge of a channel, its barriers counted from H₂ in the gas were on average 0.33 eV too low (21%), and its energies to free an H atom 0.48 eV too high (18%). Some of the measured barriers count from H₂ dissolved in the oxide, which could move that first error by 0.1 eV (6%) either way. Those are all in Si, SiGe, SiC or SiO₂, and no other material's, passivant's or step's energy was checked. r²SCAN's anharmonic X–H stretches were on average 2.6% from 12 measured ones, some of them on free surfaces. That failed our check, as it did no better between like cases than predicting no change. Against 10 measured levels of dangling bonds at Si and SiC under SiO₂, HSE06 was 0.58 eV off on average (28% of the gap). That failed our check, as it did no better between like cases than predicting no change. On Si its +1/0 levels were on average 0.31 eV too low (28%), and its 0/−1 levels 0.13 eV too high (12%). On SiC those of a C adatom over a second-layer C, which may not be the measured centre, were 2.01 eV too high (62%). Against 46 measured levels of main-group defects in bulk crystals, placed in the middle of such stacks' channels, HSE06 gave a value for 43, and was 0.13 eV off on average (7% of the gap). That missed our marks, but beat predicting no change between like cases. Against 24 measured levels of transition metals placed likewise, HSE06 was 0.18 eV off on average (13% of the gap). That passed our check. Against 9 measured levels in insulators, which are less surely assigned, HSE06 gave a value for 7, and was 0.54 eV off on average (8% of the insulator's calculated gap), mostly too low. That missed our marks, but beat predicting no change between like cases. Against 36 measured valence offsets at insulators, HSE06 was 0.73 eV off on average (36% of their size), mostly too low. That missed our marks, but beat predicting no change between like cases. HSE06's isotropic hyperfine couplings were a median of 22% from 9 measured ones. That missed our marks, but beat predicting no change between like cases. A 4×4 k-mesh moved r²SCAN's formation energies of seven defects by up to 0.03 eV (about 1%) in a stack on Si that is 12 Å wide, and a Si vacancy's by 0.18 eV (about 5%) in one of 11 Å. The search for forms had one round unless the method says two, and it can miss a lower one, above all in a glass. After one round, a harder search put some charge over 0.1 eV lower in r²SCAN in 18 of 70 random defects, by 0.55 eV on average (19% of those formation energies) and up to 1.3. After two, a third round did so in 8 of 50 others, by 0.47 eV on average (23% of those formation energies) and up to 1.0. A state with fewer than two unpaired electrons had our DFT code's light search for lower electronic states, and its standard one lowered none of 180 such states. In 139 defects, VASP's r²SCAN levels on the same structures differed by 0.02 eV on average (0.8% of the first layer's HSE06 gap). In 73 cases drawn at random, a wider search from another seed found a passivated form over 0.1 eV lower in r²SCAN for 21, by up to 3.44 eV (74% of its binding energy). In 69 cases, VASP's r²SCAN binding energy on the same structures differed by 0.03 eV on average (0.5%).", "notes": ["The lone interstitial: In HSE06's charge +1 it brings the new bonds Zn49–O99 and O123–H261. In charge −1 the atoms ended in different forms in HSE06 and r²SCAN, so part of their difference is one of structure.", "Bare: None of the other charges that were tried gave HSE06 a deep level in that range. This cell can't show a shallow level.", "With the passivant: None of the other charges that were tried gave HSE06 a deep level in that range. This cell can't show a shallow level.", "With the passivant: In charge +2 it lies 4.4 Å into the amorphous In₃GaZn₂O₈ from interface 1, amorphous In₃GaZn₂O₈ under amorphous HfO₂."], "conventions": "Edges, levels and orbitals count from each functional's own valence edge of amorphous In₃GaZn₂O₈, where that layer comes nearest to the bare defect, though a lone interstitial inside that layer counts from the edge at its own place. A built-in field makes that edge vary with depth, which moves any energy that changes the charge. A binding energy is what it takes to remove the passivant, and a reaction energy is negative where passivation gives energy off. An energy at an edge or at mid-gap has the Fermi level there in amorphous In₃GaZn₂O₈, and each defect in its lowest held charge. Atoms keep their numbers in the clean stack, added ones follow those, and z runs across the layers. Each near atom is at its periodic image nearest the defect, so a bond may cross the cell's edge. An IAO charge is an atom's charge in our DFT code's intrinsic atomic orbitals.", "band_edges_eV": {"HSE06": {"amorphous In₃GaZn₂O₈": {"valence": 0.0, "conduction": 2.26}, "amorphous HfO₂": {"valence": -0.29, "conduction": 5.26}}, "HISS": {"amorphous In₃GaZn₂O₈": {"valence": 0.0, "conduction": 3.19}, "amorphous HfO₂": {"valence": -0.33, "conduction": 6.02}}, "TASK": {"amorphous In₃GaZn₂O₈": {"valence": 0.0, "conduction": 2.07}, "amorphous HfO₂": {"valence": -0.46, "conduction": 4.85}}, "r²SCAN": {"amorphous In₃GaZn₂O₈": {"valence": 0.0, "conduction": 1.18}, "amorphous HfO₂": {"valence": -0.39, "conduction": 4.05}}}, "binding_energy_eV": {"against a free H atom": {"at the valence edge": {"HSE06": 4.84, "HISS": 5.39, "r²SCAN": 4.0}, "at mid-gap": {"HSE06": 3.71, "HISS": 3.79, "r²SCAN": 3.41}, "at the conduction edge": {"HSE06": 2.58, "HISS": 2.2, "r²SCAN": 2.82}}, "against interstitial H, as found at one place 6.3 Å into the amorphous In₃GaZn₂O₈": {"at the valence edge, where HSE06 gives that the charge +1": {"r²SCAN": -0.14}, "at mid-gap, where HSE06 gives that the charge +1": {"r²SCAN": -0.14}, "at the conduction edge, where HSE06 gives that the charge +1": {"r²SCAN": -0.14}}}, "reaction_energy_at_mid-gap_eV": {"exchanging atoms with H₂ molecules": {"HSE06": -1.45, "HISS": -1.53, "r²SCAN": -1.08}}, "effect on the gap of amorphous In₃GaZn₂O₈": {"bare, it has the charge +1 across the gap, as a fixed charge or an ionised donor; with the passivant, it has the charge +2 across the gap, as a fixed charge or an ionised donor": ["HSE06", "HISS", "r²SCAN"]}, "lowest_held_charges_as_the_Fermi_level_rises_through_that_gap": {"bare": {"HSE06": ["+1"], "HISS": ["+1"], "TASK": ["+1"], "r²SCAN": ["+1"]}, "passivated": {"HSE06": ["+2"], "HISS": ["+2"], "r²SCAN": ["+2"]}}, "charge_transition_levels_eV": {"bare": "No deep level was found.", "passivated": "No deep level was found."}, "agreement_of_the_functionals": {"spread_of_the_binding_energy_at_mid-gap": "0.38 eV, or 10% of HSE06's binding energy", "all_give_the_reaction_with_the_elements_one_sign": true, "all_give_one_effect_on_the_gap": true}, "bare_at_mid-gap_in_HSE06": [{"charge": "+1", "net_spin_moment_mu_B": 0, "atoms": [{"atom": "Ti261", "bonds_angstrom": {"O250": 1.785, "O105": 1.932, "O249": 2.037, "O218": 2.067, "O195": 2.094, "O191": 2.106}, "iao_charge": 1.57}, {"atom": "Ga20", "bonds_angstrom": {"O197": 1.893, "O83": 1.916, "O82": 1.952, "O112": 1.982, "O227": 2.024}, "iao_charge": 1.05, "iao_charge_in_the_clean_stack": 1.03}, {"atom": "O218", "bonds_angstrom": {"Ti261": 2.067, "In15": 2.102, "Zn42": 2.144, "In9": 2.312}, "bond_angles_degrees": [93.4, 93.7, 96.1, 97.1, 118.2, 145.1], "iao_charge": -0.91, "iao_charge_in_the_clean_stack": -0.91}], "new_bonds_angstrom": {"O105–Ti261": 1.93, "O191–Ti261": 2.11, "O195–Ti261": 2.09, "O218–Ti261": 2.07, "O249–Ti261": 2.04, "O250–Ti261": 1.79}, "broken_bonds_angstrom": {"Ga20–O218": 2.8}, "largest_move_of_a_host_atom_angstrom": {"within 5 Å": 0.56, "beyond": 0.13}, "localised_orbitals": [{"eV": 4.01, "spin": "both", "filling": 0.0, "share_on_the_near_atoms": 0.52, "largest_shares": {"Ti261": 0.39}}, {"eV": 4.36, "spin": "both", "filling": 0.0, "share_on_the_near_atoms": 0.76, "largest_shares": {"Ti261": 0.56}}, {"eV": 4.53, "spin": "both", "filling": 0.0, "share_on_the_near_atoms": 0.59, "largest_shares": {"Ti261": 0.38}}], "included_correction_for_periodic_images_eV": 0.06}], "passivated_in_HSE06": [{"charge": "+2", "net_spin_moment_mu_B": 0, "atoms": [{"atom": "Ti261", "bonds_angstrom": {"O250": 1.795, "O105": 1.91, "O195": 2.052, "O249": 2.062, "O218": 2.074, "O191": 2.084}, "iao_charge": 1.56}, {"atom": "H262", "bonds_angstrom": {"O260": 0.975}, "iao_charge": 0.38}, {"atom": "Ga20", "bonds_angstrom": {"O197": 1.884, "O83": 1.934, "O82": 1.94, "O112": 1.979, "O227": 2.038}, "iao_charge": 1.05, "iao_charge_in_the_clean_stack": 1.03}, {"atom": "O218", "bonds_angstrom": {"Zn42": 2.074, "Ti261": 2.074, "In15": 2.169, "In9": 2.291}, "bond_angles_degrees": [89.6, 97.7, 99.9, 105.1, 115.1, 137.0], "iao_charge": -0.92, "iao_charge_in_the_clean_stack": -0.91}, {"atom": "Zn42", "bonds_angstrom": {"O235": 1.931, "O249": 1.995, "O112": 2.057, "O218": 2.074}, "bond_angles_degrees": [74.9, 88.9, 91.3, 110.8, 132.7, 171.4], "iao_charge": 1.52, "iao_charge_in_the_clean_stack": 1.53}, {"atom": "O260", "bonds_angstrom": {"H262": 0.975, "Ga16": 1.926, "In9": 2.215}, "bond_angles_degrees": [106.6, 110.5, 118.2], "iao_charge": -0.79, "iao_charge_in_the_clean_stack": -0.95}, {"atom": "Zn47", "bonds_angstrom": {"O68": 1.89, "O211": 1.945, "O188": 1.974}, "bond_angles_degrees": [97.0, 123.6, 130.4], "iao_charge": 1.52, "iao_charge_in_the_clean_stack": 1.52}, {"atom": "O105", "bonds_angstrom": {"Ti261": 1.91, "In26": 2.247, "In3": 2.424}, "bond_angles_degrees": [95.9, 101.2, 119.8], "iao_charge": -0.87, "iao_charge_in_the_clean_stack": -0.94}], "new_bonds_angstrom": {"O105–Ti261": 1.91, "O191–Ti261": 2.08, "O195–Ti261": 2.05, "O218–Ti261": 2.07, "O249–Ti261": 2.06, "O250–Ti261": 1.8, "O260–H262": 0.97}, "broken_bonds_angstrom": {"Ga20–O218": 2.78, "Zn42–O260": 2.5, "Zn47–O105": 2.37}, "largest_move_of_a_host_atom_angstrom": {"within 5 Å": 0.59, "beyond": 0.16}, "localised_orbitals": [{"eV": 3.8, "spin": "both", "filling": 0.0, "share_on_the_near_atoms": 0.65, "largest_shares": {"Ti261": 0.49}}, {"eV": 4.15, "spin": "both", "filling": 0.0, "share_on_the_near_atoms": 0.77, "largest_shares": {"Ti261": 0.58}}, {"eV": 4.28, "spin": "both", "filling": 0.0, "share_on_the_near_atoms": 0.51, "largest_shares": {"Ti261": 0.36}}], "included_correction_for_periodic_images_eV": 0.23, "near_atoms_angstrom": {"O105": [1.21, -0.67, 0.04], "H262": [0.09, 0.24, -1.37], "Ti261": [-0.09, -0.24, 1.37], "O260": [-0.68, 0.72, -1.73], "O218": [-1.91, 0.52, 0.76], "O249": [-1.08, -1.78, 0.43], "O250": [0.06, 1.52, 1.68], "Zn42": [-2.39, -0.83, -0.74], "In9": [-1.12, 2.38, -0.33], "In3": [0.47, -2.95, -0.31], "O191": [1.52, -0.64, 2.64], "O121": [1.18, 2.97, -0.26], "In26": [3.13, 1.16], "O195": [-1.07, -0.83, 3.07], "Zn47": [2.67, -1.37, -1.7], "Ga16": [-0.4, 1.15, -3.59], "In15": [-2.46, 0.84, 2.84], "O211": [3.72, 0.15, -1.09], "In2": [-1.77, -2.71, 2.25], "O235": [-2.78, -1.86, -2.32], "O83": [-3.28, 2.27, -0.97], "O188": [2.48, -3.18, -0.93], "O123": [0.05, -0.48, -4.24], "Ga11": [1.12, -2.29, 3.43], "O112": [-4.37, -0.34, -0.5], "O68": [2.5, -1.87, -3.51], "Ga20": [-4.49, 1.47, 0.3], "O82": [-3.91, 2.14, 2.02], "O227": [5.29, 1.43], "O197": [5.19, 2.7, -0.25]}}], "hydrogen's_vibrations_in_r²SCAN": {"charge": "+2", "stretches_with_only_that_bond's_atoms_moving_per_cm": [{"bond": "O260–H262", "length_angstrom": 0.979, "with_H": {"harmonic": 3471, "anharmonic_fundamental": 3223}, "with_D": {"harmonic": 2527, "anharmonic_fundamental": 2396}}], "harmonic_modes_of_its_H_with_all_other_atoms_held_per_cm": [771, 1004, 3368], "their_zero_point_energy_eV": {"H": 0.319, "D": 0.226}}, "higher_forms_with_the_passivant": {"charge +2": {"HSE06": [{"eV_higher": 0.12, "net_spin_moment_mu_B": 0, "new_bonds_angstrom": {"O105–Ti261": 1.92, "O191–Ti261": 1.95, "O195–Ti261": 2.01, "O249–Ti261": 1.99, "O250–Ti261": 1.77, "O260–H262": 0.97}, "broken_bonds_angstrom": {"Zn42–O260": 2.45}}], "r²SCAN": [{"eV_higher": 0.09, "net_spin_moment_mu_B": 0, "new_bonds_angstrom": {"O105–Ti261": 1.93, "O191–Ti261": 1.97, "O195–Ti261": 2.03, "O249–Ti261": 1.99, "O250–Ti261": 1.78, "O260–H262": 0.98}, "broken_bonds_angstrom": {"Zn42–O260": 2.41}}, {"eV_higher": 0.21, "net_spin_moment_mu_B": 0, "new_bonds_angstrom": {"Zn47–O119": 2.23, "O105–Ti261": 2.1, "O105–H262": 0.99, "O191–Ti261": 2.11, "O195–Ti261": 1.99, "O218–Ti261": 1.98, "O249–Ti261": 2.04, "O250–Ti261": 1.79}, "broken_bonds_angstrom": {"In3–O105": 2.54, "Ga20–O218": 2.66, "Zn45–O188": 2.5, "Zn47–O105": 2.6}}, {"eV_higher": 0.26, "net_spin_moment_mu_B": 0, "new_bonds_angstrom": {"O105–Ti261": 1.91, "O132–H262": 0.99, "O191–Ti261": 2.15, "O195–Ti261": 2.07, "O218–Ti261": 2.01, "O249–Ti261": 2.1, "O250–Ti261": 1.85}, "broken_bonds_angstrom": {"In9–O250": 2.86, "Ga20–O218": 2.84, "Zn47–O105": 2.35, "Zn48–O132": 2.88}}, {"eV_higher": 0.34, "net_spin_moment_mu_B": 0, "new_bonds_angstrom": {"O105–Ti261": 1.89, "O121–H262": 0.98, "O191–Ti261": 2.01, "O195–Ti261": 2.06, "O249–Ti261": 1.97, "O250–Ti261": 1.82}, "broken_bonds_angstrom": {"Ga19–O121": 2.7}}, {"eV_higher": 0.71, "net_spin_moment_mu_B": 0, "new_bonds_angstrom": {"Ga11–O195": 2.1, "O78–H262": 0.99, "O105–Ti261": 1.88, "O191–Ti261": 2.12, "O195–Ti261": 2.09, "O218–Ti261": 2.05, "O249–Ti261": 2.07, "O250–Ti261": 1.84}, "broken_bonds_angstrom": {"Ga20–O218": 2.84, "Hf143–O195": 2.85}}]}}, "charges_tried_and_not_held_with_the_passivant": {"r²SCAN": {"+1": "an electron lay in the stack's own empty states, wholly or in part"}}, "run_times": ["r²SCAN relaxation in our DFT code, 62 runs (260 to 261 atoms): 127 to 1,861 s each on 16 vCPUs (AMD EPYC, Intel Xeon).", "search of the defect's forms with the learned potential PET-MAD, 6 runs (260 to 261 atoms): 258 to 652 s each on 16 vCPUs (AMD EPYC, Intel Xeon).", "r²SCAN single point with a search for lower states in our DFT code, 6 runs (260 to 261 atoms): 202 to 342 s each on 32 vCPUs (AMD EPYC, Intel Xeon).", "r²SCAN rough single points on the proposed forms in our DFT code, 16 runs (260 to 261 atoms): 58 to 373 s each on 16 vCPUs (AMD EPYC, Intel Xeon).", "relaxations with a learned potential, and not DFT, 11 runs (260 to 261 atoms): 7 to 24 s each on one shared H100.", "HSE06 relaxation in our DFT code, 8 runs (260 to 261 atoms): 22 to 60 s each on one H200.", "HSE06 single point with a search for lower states in our DFT code, 2 runs (260 atoms): 1,199 to 1,425 s each on 32 vCPUs (AMD EPYC).", "HSE06 relaxation in our DFT code, 3 runs (260 atoms): 760 to 1,869 s each on 32 vCPUs (AMD EPYC, AMD EPYC 9755).", "HISS single point with a search for lower states in our DFT code, 2 runs (260 atoms): 1,479 to 2,434 s each on 32 vCPUs (AMD EPYC, Intel Xeon).", "TASK single point with a search for lower states in our DFT code, 2 runs (260 atoms): 177 to 347 s each on 32 vCPUs (AMD EPYC, Intel Xeon).", "HSE06 single point with a search for lower states in our DFT code, 3 runs (261 atoms): 56 to 66 s each on one H200.", "HISS single point with a search for lower states in our DFT code (261 atoms): 83 s on one H200.", "r²SCAN displacements of hydrogen in our DFT code (261 atoms): 1,381 s on 16 vCPUs (Intel Xeon).", "HSE06 relaxation in our DFT code (261 atoms): 25 s on one H100.", "HSE06 single point with a search for lower states in our DFT code (261 atoms): 71 s on one H100."]}